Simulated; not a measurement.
{"formula": "MgSn2F6", "space_group": "P2_1/c", "property": "Seebeck coefficient against doping and temperature", "of": {"carriers": "electrons"}, "method": {"name": "Boltzmann equation at a constant relaxation time, on r²SCAN's bands with spin–orbit coupling", "program": "The DFT code and BoltzTraP2 26.3.1", "known_error": "In our only tests with gaps over 1 eV in r²SCAN, on three oxides and TiCoSb, whose gaps reach 2.2 eV, it fell short of all 14 measured coefficients, typically by a third."}, "notes": ["BoltzTraP2 interpolated the bands from 242 k-points that symmetry leaves distinct, and misses further points near the edges by about 1 meV.", "Each mass is that of one parabolic band with as many electrons and the same conductivity or Seebeck coefficient.", "The values without an axis are for grains of all orientations side by side. In so low a symmetry the axes are the conductivity's principal ones, which are found anew at each doping and temperature.", "While one sign of carrier conducts, the coefficient depends on how the relaxation time changes with energy, and not on its length. The second set of values has scattering in proportion to the density of states, which in doped crystals missed measurements by more, nearly always falling short, and sometimes had the wrong sign.", "The highest power factor is sought among the dopings of 10¹⁷ to 10²¹ per cm³ that give the coefficient the carriers' own sign, and leave the Fermi level within 0.5 eV of the gap.", "Doping only moves the Fermi level in the static crystal's bands, which is crude at 10²¹ per cm³. Phonon drag and polarons are left out, and whether the crystal can be so doped or so heated isn't calculated.", "The remaining notes are on the crystal's structure and ground state.", "The gap of a halide in r²SCAN is typically 25 to 35% too narrow, by our tests."], "values": {"net_doping_per_cm3": [1e+18, 1e+19, 1e+20, 1e+21], "seebeck_coefficient_microvolt_per_K": {"300 K": [-555, -359, -182, -58], "600 K": [-662, -464, -271, -106], "900 K": [-715, -517, -321, -138]}, "seebeck_coefficient_with_scattering_by_density_of_states_microvolt_per_K": {"300 K": [-478, -284, -117, -28], "600 K": [-587, -390, -203, -55], "900 K": [-647, -449, -255, -85]}, "seebeck_coefficient_by_axis_microvolt_per_K": {"best conducting": {"300 K": [-551, -356, -180, -57], "600 K": [-658, -461, -268, -102], "900 K": [-710, -512, -316, -136]}, "second": {"300 K": [-554, -358, -181, -56], "600 K": [-659, -461, -269, -103], "900 K": [-712, -514, -318, -132]}, "third": {"300 K": [-562, -366, -188, -62], "600 K": [-672, -474, -281, -115], "900 K": [-728, -529, -333, -151]}}, "conductivity_over_relaxation_time_1e18_per_ohm_m_s": {"300 K": [0.022, 0.22, 2.2, 21], "600 K": [0.021, 0.21, 2.1, 19], "900 K": [0.019, 0.19, 1.9, 17]}, "conductivity_over_relaxation_time_by_axis_1e18_per_ohm_m_s": {"best conducting": {"300 K": [0.026, 0.26, 2.5, 23], "600 K": [0.024, 0.24, 2.4, 22], "900 K": [0.022, 0.22, 2.2, 19]}, "second": {"300 K": [0.025, 0.25, 2.5, 23], "600 K": [0.024, 0.24, 2.4, 22], "900 K": [0.022, 0.22, 2.2, 19]}, "third": {"300 K": [0.014, 0.14, 1.5, 16], "600 K": [0.015, 0.15, 1.5, 15], "900 K": [0.014, 0.14, 1.4, 14]}}, "fermi_level_above_the_conduction_band_bottom_eV": {"300 K": [-0.1, -0.04, 0.04, 0.2], "600 K": [-0.26, -0.14, -0.01, 0.18], "900 K": [-0.44, -0.26, -0.08, 0.15]}, "conductivity_mass_in_electron_masses": {"300 K": [1.3, 1.3, 1.3, 1.4], "600 K": [1.3, 1.3, 1.3, 1.5], "900 K": [1.4, 1.4, 1.5, 1.6]}, "seebeck_mass_in_electron_masses": {"300 K": [1.6, 1.6, 1.8, 2.0], "600 K": [1.8, 1.8, 1.9, 1.9], "900 K": [1.9, 1.9, 1.9, 1.8]}, "highest_power_factor_over_relaxation_time_1e10_W_per_m_K2_s": {"300 K": 8.6, "600 K": 23, "900 K": 34}, "doping_at_that_power_factor_per_cm3": {"300 K": 3e+20, "600 K": 6e+20, "900 K": 7e+20}, "seebeck_coefficient_at_that_power_factor_microvolt_per_K": {"300 K": -112, "600 K": -142, "900 K": -164}, "gap_of_these_bands_eV": 4.49}, "structure": {"cell": {"a": 5.533, "b": 7.756, "c": 9.393, "beta": 124.01}, "sites": [["Mg", "2a", 0, 0, 0], ["Sn", "4e", 0.2648, 0.1197, 0.7411], ["F", "4e", 0.1799, 0.1169, 0.2239], ["F", "4e", 0.2978, 0.6848, 0.6088], ["F", "4e", 0.2715, 0.1313, 0.9657]], "relaxed_in": "r²SCAN", "starting_structure": "a calculated one from the Alexandria database"}, "ground_state": {"method": "r²SCAN", "program": "dft", "energy_above_hull_meV_per_atom": 27, "magnetic_order": "none"}, "notes_on_the_results": {"notes": ["The bands have a gap of 4.49 eV, against a gap of 4.54 eV without spin–orbit coupling.", "Within 0.3 eV of their bottom, the conduction bands have minima at the zone-boundary point k = (0.5, 0.5, −0.5) (one valley), at the zone-boundary point k = (0.5, 0.5, −0.5) (one valley, 0.06 eV higher) and at a point near k = (0, 0.27, 0) (2 valleys, 0.29 eV higher). Here k is in the reciprocal axes of the conventional cell. Valleys with a barrier of under 15 meV between them count as one.", "The remaining notes are on the crystal's structure and ground state.", "An estimate puts this formula's other structure higher. It rests on a stored DFT result in the DFT code's r²SCAN+rVV10, shifted by a fit to the scale of the DFT code's r²SCAN. Only the shift depends on a structure that a learned potential relaxed."]}, "run_times": {"this_property": ["r²SCAN+SOC single point with band energies, 3 runs (18 atoms, 36 k-points): from 12 s (bands at 28 k-points) to 83 s (bands at 212 k-points) on 16 vCPUs, summing to 2.3 min.", "BoltzTraP2, band interpolation and Boltzmann transport (18 atoms, 8 bands, 242 irreducible k-points): 4 s on 4 vCPUs (AMD EPYC).", "BoltzTraP2, band interpolation and search for valleys (18 atoms, 8 bands, 242 irreducible k-points): 3 s on 4 vCPUs (AMD EPYC).", "Together these used 37 vCPU-minutes."]}}